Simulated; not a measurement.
{"formula": "Ag4SiP8", "space_group": "I4_1/a", "property": "refractive index and optical absorption", "method": {"name": "r²SCAN by independent particles, moved to HSE06's gap, without excitons, local fields, phonons or spin–orbit coupling", "program": "dft", "known_error": "In our tests on 54 crystals with direct gaps over 1.2 eV, it missed the refractive index measured below the gap by 3% on average, while Abbe numbers were about a quarter too high, and absorption near the edge was often only half the measured."}, "notes": ["The onsets share the error of HSE06's gap. In our tests on 80 compounds of Cu or Ag, HSE06 missed the measured gap by 0.35 eV on average, and was usually too narrow.", "Coordinates of k are in the reciprocal axes of the conventional cell.", "The remaining notes are on the crystal's structure and ground state.", "The gap in r²SCAN is typically 20 to 30% too narrow, by our tests."], "caution": "Some of these results are doubtful; see the notes after them.", "values": {"refractive_index_at_long_wavelengths": 3.44, "electronic_permittivity": 11.9, "refractive_index_at_589_nm": 4.42, "birefringence_at_long_wavelengths": 0.055, "birefringence_at_589_nm": 0.001, "abbe_number": null, "onset_of_direct_absorption_at_1_per_μm_eV": 2.01, "onset_above_band_gap_eV": 0.31, "onset_of_direct_absorption_at_10_per_μm_eV": 2.25, "direct_absorption_at_589_nm_per_μm": 5.0, "efficiency_of_an_ideal_solar_cell_0.5_μm_thick_by_direct_absorption_percent": 19.1}, "structure": {"origin_choice": 2, "cell": {"a": 12.703, "c": 6.106}, "sites": [["Ag", "16f", 0.0182, 0.057, 0.6987], ["Si", "4a", 0, 0.25, 0.125], ["P", "16f", 0.084, 0.1347, 0.3469], ["P", "16f", 0.1624, 0.4732, 0.0861]], "relaxed_in": "r²SCAN", "starting_structure": "a guess, made by putting other elements into another crystal's structure, and relaxing or resizing it with learned potentials"}, "ground_state": {"method": "r²SCAN", "program": "dft", "energy_above_hull_meV_per_atom": 7, "magnetic_order": "none"}, "notes_on_the_results": {"notes": ["Every transition is moved up by 0.48 eV, which makes the least direct gap 1.93 eV, as in HSE06. The band gap in HSE06 is 1.70 eV, and without phonons nothing is absorbed between the two.", "The transition across r²SCAN's least direct gap, at a point near k = (0.01, 0.1, 0.39), is weak: its Kane energy 2|p|²/m is 0.33 eV, as a mean over polarisations (0.50 across c and 0.01 along c). The first transition at that point whose mean Kane energy is 1 eV or more lies 0.58 eV higher.", "Some polarisation reaches 1 per μm at 1.96 eV, and at 2.05 eV all of them do, a spread of 0.09 eV. By axis, it is first reached at 1.96 eV across c and 2.05 eV along c.", "Up to 9 eV, the mean ε₂, smoothed by 0.1 eV, has a peak of 17 at 4.0 eV.", "Light of 589 nm lies above the direct gap, so the index there is the real part of a complex one, which we haven't tested and which can change fast with the wavelength. The mean index rises by 0.4104 from 656 to 486 nm, for an Abbe number of 8.3, which doesn't count, since the crystal absorbs at or near those wavelengths.", "Sunlight (AM1.5G) offers 22.6 mA/cm² above the band gap of 1.70 eV, of which a film 500 nm thick on a mirror, with no reflection at its front, absorbs 15.0 by direct transitions. With only the radiative loss of a perfect absorber with that gap, a film's efficiency would be 19.1%."]}, "run_times": {"this_property": ["HSE06 single point with band energies (26 atoms, 45 k-points, bands at 9 k-points): 85 s on 16 vCPUs (AMD EPYC).", "r²SCAN single point with independent-particle optics, 2 runs (26 atoms, 45 k-points): 31 s (1 k-point for the optics, 36 empty bands) and 12 min (96 empty bands, k·p interpolation between the k-points) on 4 vCPUs (AMD EPYC).", "Together these used 73 vCPU-minutes."]}}